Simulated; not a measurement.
{"formula": "Ga7AlO12", "space_group": "P-1", "property": "point defect", "of": {"defect": "interstitial Ga"}, "method": {"name": "DD-RSH-CAM supercell at one k-point, with the atoms held where r²SCAN left them after a search in PBEsol, and corrected for its size", "program": "VASP 6.6.1, with our DFT code for the band gap and the permittivities, and pydefect 0.10.1 for the correction", "known_error": "This sort of defect wasn't checked systematically, but donors' levels deeper than 0.1 eV were 0.4 eV from measured ones on average, and anion vacancies' 0.2 eV."}, "notes": ["Charges from +3 to +1 were calculated, in a supercell of 120 atoms whose images lie 9.7 Å apart. There, at one mean-value k-point, away from Γ, VASP relaxed eight defect structures with PBEsol, and then, with r²SCAN, the best at each charge that the defect held. A relaxation stops, often at its first step in the second functional, once it is predicted to gain under 4 meV more in the first or 8 meV in the second, and that gain is counted. One that runs out of steps may have up to 50 meV left. The size correction (after Kumagai and Oba) uses a static permittivity of 9.6 to 12.1 by axis.", "VASP then ran DD-RSH-CAM on four of the defect's structures and on the perfect cell, with the atoms held. Those are the states that were stable in r²SCAN or might become so, and the hybrid hasn't tested any other charge. The valence-band top is the perfect cell's highest level, moved by r²SCAN's step from its k-point to the true top, and the gap of 6.0 eV is DD-RSH-CAM's by our DFT code. DD-RSH-CAM's share of exact exchange falls from 100% at short range to 27% at long range, which is the inverse of the crystal's electronic permittivity, and is half way between at 0.3 Å.", "Only its likeliest places were calculated, so a lower one may have been missed. Only the nearest neighbours are listed, so longer bonds may be left out.", "In our tests on nine oxides of Zn, Cd or main-group metals, DD-RSH-CAM's gap was always wider than the measured one, by 0.7 eV on average. So this gap may be too wide, and levels may lie nearer one edge or both than is given.", "The remaining notes are on the crystal's structure and ground state.", "The gap in r²SCAN is typically 20 to 30% too narrow, by our tests."], "caution": "Some of these results are doubtful; see the notes after them.", "structure": {"cell": {"a": 7.48, "b": 7.593, "c": 8.363, "alpha": 72.73, "beta": 75.3, "gamma": 67.4}, "sites": [["Ga", "2i", 0.0273, 0.291, 0.2881], ["Ga", "2i", 0.0935, 0.0899, 0.7048], ["Ga", "2i", 0.1635, 0.6586, 0.0444], ["Ga", "2i", 0.2259, 0.4576, 0.4614], ["Ga", "2i", 0.2768, 0.0415, 0.0368], ["Ga", "2i", 0.3427, 0.8434, 0.4545], ["Ga", "2i", 0.4102, 0.4113, 0.7969], ["Al", "2i", 0.4709, 0.21, 0.2102], ["O", "2i", 0.0376, 0.3103, 0.5267], ["O", "2i", 0.0516, 0.276, 0.0557], ["O", "2i", 0.1235, 0.8831, 0.618], ["O", "2i", 0.1249, 0.8677, 0.1315], ["O", "2i", 0.197, 0.4721, 0.6954], ["O", "2i", 0.2207, 0.4358, 0.2195], ["O", "2i", 0.2924, 0.0622, 0.2753], ["O", "2i", 0.3099, 0.0189, 0.8047], ["O", "2i", 0.3752, 0.6338, 0.3697], ["O", "2i", 0.3802, 0.6229, 0.878], ["O", "2i", 0.4496, 0.2231, 0.4359], ["O", "2i", 0.4619, 0.1936, 0.9779]], "relaxed_in": "r²SCAN", "starting_structure": "an ordered model of a disordered alloy, made by putting other elements into a structure from the Materials Project or the Crystallography Open Database and relaxing it with the learned potential PET-OMat"}, "values": {"host_band_gap_eV": 5.95, "stable_charges": null, "transition_levels": [{"charges": "+3/+1", "above_valence_band_eV": 4.97, "below_conduction_band_eV": 0.98}, {"charges": "+1/0", "above_valence_band_eV": null, "below_conduction_band_eV": null}]}, "ground_state": {"method": "r²SCAN", "program": "our DFT code", "energy_above_hull_meV_per_atom": 2, "magnetic_order": "none"}, "notes_on_the_results": {"notes": ["The study in r²SCAN has these doubts. No charge more negative than +1 was calculated. The defect may rearrange again to take more carriers, so which of those are stable isn't known. The hybrid ran only on its structures, so a level beside a charge of 0 isn't settled here either.", "As the Fermi level rises through the gap, the defect's charge seems to go from +3 to +1, then 0. (+3/+1) lies 4.97 eV above the valence-band top and 0.98 eV below the conduction-band bottom. It takes more than one electron at once (negative U), and there the charge +2 lies 0.69 eV higher. (+1/0) is shallow: no supercell had that charge, and a hydrogen-like model with a calculated band mass of 0.28 free-electron masses binds it by roughly 0.035 eV. No negative state was found to be stable in the gap.", "Counting from the valence-band top, the study from r²SCAN's energies, in HSE06's gap of 4.4 eV, has (+3/+1) at 3.63 eV; (+1/0) shallow, about 0.035 eV from the conduction-band bottom by a hydrogen-like model. That puts (+3/+1) 0.75 eV below HSE06's conduction-band bottom. Not all of that study's levels are settled.", "At a charge of +3, it has 4 O at 1.73 to 1.91 Å, and one Ga atom has moved 1.5 Å away from it. At a charge of +1, it has 3 O at 1.83 to 2.04 Å.", "At a charge of +1, DD-RSH-CAM leaves a force of 0.8 eV/Å, net of any in the perfect cell, on an atom, so that state might gain up to some tenths of an eV by relaxing.", "No run was made at a charge of 0, so a deeper state there isn't ruled out. No run was made at a negative charge, since the search stops where PBEsol shows no level of the defect's own for more electrons, so such a state isn't ruled out."]}, "run_times": {"this_property": ["Our DFT code, r²SCAN DFPT permittivity and Born charges with their ground state (40 atoms, 3×3×3 k-mesh, further k-points of its own for the field's response): 1.9 min on 16 vCPUs (AMD EPYC).", "Our DFT code, RPA@r²SCAN dielectric matrix at one q-point with its ground state (40 atoms, 2 k-points, 1,725 empty bands, 150 eV screening cutoff): 46 s on 16 vCPUs (AMD EPYC).", "Our DFT code, DD-RSH-CAM single point (40 atoms, 18 k-points): 4.1 min on 16 vCPUs (AMD EPYC).", "Our DFT code, DD-RSH-CAM's screened stand-in single point with band energies (40 atoms, 18 k-points, bands at 1 k-point): 4.5 min on 16 vCPUs (AMD EPYC).", "Our DFT code, r²SCAN single point (40 atoms, 3×3×3 k-mesh): 16 s on 4 vCPUs (AMD EPYC 9R45).", "Our DFT code, HSE06 single point with band energies (40 atoms, 18 k-points, bands at 1 k-point): 4.1 min on 16 vCPUs (AMD EPYC).", "Our DFT code, r²SCAN single point with band energies (40 atoms, 48 k-points, bands at 4 k-points): 19 s on 16 vCPUs (AMD EPYC).", "Our DFT code, r²SCAN DFPT Γ-point phonons, permittivity and Born charges with their ground state (40 atoms, 3×3×3 k-mesh, further k-points of its own for the field's response): 4.3 min on 16 vCPUs (AMD EPYC).", "pydefect, finite-size charge corrections, 18 runs: 1 to 5 s each on 4 vCPUs, summing to 45 s.", "Its runs, timed or not, include those on the perfect crystal, and the semilocal search for the defect's structures."]}}